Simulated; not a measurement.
{"formula": "InCr(BF4)F2", "space_group": "P1", "property": "surface energy and band edges", "of": {"face": "(1 0 -1)", "terminations": ["half a plane of F, with F at 0.59 Å and CrF at 0.72 Å beneath it as cut", "half a plane of F, with F at 0.76 Å and B at 1.12 Å beneath it as cut"]}, "method": {"name": "r²SCAN+U (U = 1 eV on Cr) on a slab", "program": "dft"}, "notes": ["The cut leaves half of one plane on each side, and a face that ends in a whole plane can have very different values.", "The slab's two sides differ, so its energy and stress are their means, and any pair of numbers is in the order of the terminations.", "With a U, the d or f electrons at a face may have several states, and no other was sought.", "The slab is bare and stoichiometric. A learned potential (PET-OMat) chose its cut.", "The remaining notes are on the crystal's structure and ground state.", "In our tests on five chlorides and bromides, the gap in r²SCAN with a U was up to 1.5 eV too narrow. We have tested no fluoride, whose gap may be several eV too narrow.", "r²SCAN+U can choose the wrong magnetic order, or give one to a crystal that really has none."], "caution": "Some of these results are doubtful; see the notes after them.", "values": {"mean_surface_energy_J_per_m2": null, "ionisation_energy_eV": null, "electron_affinity_eV": null}, "structure": {"cell": {"a": 4.822, "b": 5.489, "c": 5.922, "alpha": 96.1, "beta": 100.01, "gamma": 104.5}, "sites": [["In", "1a", 0, 0, 0], ["Cr", "1a", 0.2692, 0.7944, 0.6004], ["B", "1a", 0.6797, 0.3293, 0.461], ["F", "1a", 0.0164, 0.8353, 0.3279], ["F", "1a", 0.459, 0.4487, 0.4368], ["F", "1a", 0.5255, 0.7656, 0.8785], ["F", "1a", 0.5902, 0.1038, 0.5623], ["F", "1a", 0.7515, 0.2659, 0.2523], ["F", "1a", 0.9331, 0.4835, 0.6244]], "relaxed_in": "r²SCAN+U (U = 1 eV on Cr)", "starting_structure": "a calculated one from the Alexandria database", "slab": {"atoms": 90, "thickness_A": 20.0, "surface_cell": {"a": 5.49, "b": 13.54, "gamma": 82.3}}}, "ground_state": {"method": "r²SCAN+U", "program": "dft", "energy_above_hull_meV_per_atom": 92, "magnetic_order": "ferromagnetic", "kind_of_order_is_decided_in_this_method": false}, "notes_on_the_results": {"notes": ["As cut, the slab has an electric field inside, from a polar cut or from charge that passes between its sides, and it wasn't relaxed. Another termination of this face needn't have one. Such a field tilts a slab's levels, and makes its energy depend on its thickness. So its figures are unreliable, and none is given as a value.", "The cut breaks 2.7 Cr–F (2.07 Å) and 1.4 B–F (1.37 Å) bonds per nm², besides 1.4 In–F (2.61 Å) contacts, for the two new faces together.", "The remaining notes are on the crystal's structure and ground state.", "The lowest calculated mixture of competing phases rests on the fitted energy of Cr, with which that metal's compounds are usually off by 0.1 eV for each of its atoms, and seldom by over 0.3. Alloys and other metal-rich compounds of Cr are left out in r²SCAN+U, and one of them might lower the mixture.", "The magnetic order is undecided, since the lowest states are too close to rank with confidence.", "The gap depends on the order: in r²SCAN+U and on the same k-points, another state, with opposed spins and no net moment, has a gap that is 0.15 eV wider."], "on_the_method": {"known_error": "None applies, since it gives no value."}}, "run_times": {"this_property": ["The learned potential PET-OMat, first guess at the structure, which DFT may not use (9 atoms): 11 s on 4 vCPUs (Intel Xeon).", "The learned potential PET-OMat, screening and relaxations of candidate slabs, 6 runs (at most 96 atoms): from 1.8 min (1 face) to 7.5 min (12 faces) on 16 vCPUs (AMD EPYC), summing to 18 min.", "r²SCAN+U single point, 22 runs (spin-polarised): from 13 s (18 atoms, 60 k-points) to 18 min (54 atoms, 63 k-points, cell with vacuum) on 16 vCPUs (AMD EPYC), summing to 84 min.", "r²SCAN+U single point, 4 runs (9 atoms, spin-polarised): from 17 s (72 k-points) to 25 s (96 k-points) on 4 vCPUs (AMD EPYC), summing to 87 s.", "r²SCAN+U single point with band energies (9 atoms, 60 k-points, bands at 1 k-point, spin-polarised): 19 s on 4 vCPUs (AMD EPYC).", "HSE06 single point with band energies (9 atoms, 60 k-points, bands at 5 k-points, spin-polarised): 21 s on 16 vCPUs (AMD EPYC).", "Together these used 28 vCPU-hours.", "These runs were for 7 cuts of its faces together."]}}